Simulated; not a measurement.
{"formula": "Y2Sc2Rh", "space_group": "C2/c", "property": "plasma frequency and Fermi velocity", "method": {"name": "r²SCAN", "program": "The DFT code and BoltzTraP2 26.3.1", "known_error": "In our tests on 28 metals, its plasma frequencies missed the measured ones by 13% in the median and were mostly too high, most of all in the magnets Fe and FeSn, at 1.7 and 2.6 times the measured."}, "notes": ["BoltzTraP2 interpolated the bands from 600 irreducible k-points. The sums over the Fermi surface are at 300 K, without spin–orbit coupling. The plasma frequency is Drude's, unscreened. All electrons are taken to have one mean free path λ, which isn't calculated. Correlations that make electrons heavier are left out.", "These are the figures of the magnetic order that is given, and can change much with that order."], "caution": "The crystal's structure or ground state is in some doubt; see the notes after the results.", "values": {"plasma_frequency_eV": 2.04, "rms_fermi_velocity_1e5_m_per_s": 2.06, "resistivity_times_mean_free_path_1e-16_ohm_m2": 26.0, "lowest_plasma_frequency_eV": 1.96, "highest_plasma_frequency_eV": 2.09, "resistivity_times_mean_free_path_along_best_axis_1e-16_ohm_m2": 25.1, "resistivity_times_mean_free_path_along_worst_axis_1e-16_ohm_m2": 26.8, "spin_polarisation_of_current_percent": -11}, "structure": {"cell": {"a": 11.917, "b": 6.83, "c": 6.603, "beta": 107.52}, "sites": [["Y", "8f", 0.1463, 0.1004, 0.0874], ["Sc", "8f", 0.1157, 0.3886, 0.4824], ["Rh", "4e", 0, 0.6793, 0.25]], "relaxed_in": "r²SCAN", "starting_structure": "a calculated one from the Alexandria database"}, "ground_state": {"method": "r²SCAN", "program": "dft", "energy_above_hull_meV_per_atom": 79, "magnetic_order": "ferromagnetic"}, "notes_on_the_results": {"notes": ["The plasma frequency is 2.09 eV at 18° from the normal to the ab plane, 2.06 along b and 1.96 at 18° from a, with a root mean square of 2.04.", "The resistivity times λ is 25.1 × 10⁻¹⁶ Ω m² at 24° from [101], 26.2 along b and 26.8 at 9° from [10−1], with a harmonic mean of 26.0.", "The mean plasma frequency is 1.36 eV for the majority spin and 1.52 eV for the minority spin, which add in squares. In these sums the two spins have 0.47 and 0.49 states per eV and atom, with root-mean-square velocities of 1.97 and 2.15 × 10⁵ m/s. With one relaxation time, the current's spin polarisation is 11%, in favour of the minority spin.", "The remaining notes are on the crystal's structure and ground state.", "DFT often gives a metal weak moments that the real one lacks, so this one's may not be real."]}, "run_times": {"this_property": ["r²SCAN single point with band energies, 5 runs (10 atoms, 384 k-points, spin-polarised): from 44 s (bands at 80 k-points) to 61 s (bands at 600 k-points) on 16 vCPUs (AMD EPYC), summing to 4.2 min.", "BoltzTraP2, band interpolation and Boltzmann transport, 3 runs (10 atoms, 15 bands): from 5 s (80 irreducible k-points) to 6 s (600 irreducible k-points) on 4 vCPUs (AMD EPYC), summing to 17 s.", "Together these used 69 vCPU-minutes."]}}